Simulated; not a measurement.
{"formula": "RbMg(SO4)2", "space_group": "P-3", "property": "magnetic ground state among collinear orders", "method": {"name": "r²SCAN", "program": "dft", "known_error": "On oxides and halides that come out as metals without a U in our tests, it told rightly whether a magnet has a net moment or is an antiferromagnet in 25 of 44, and gave moments to 32 of 38 that have no magnetic order. Its competing phases and elements may have used any of our builds. Put on one zero, their energies agreed within 0.13 meV per atom in nine of ten, but about one magnetic run in fifty ended in another state."}, "notes": ["The moments are spins alone, and a site's is that within a sphere whose radius is about 0.4 of its atom's shortest bond.", "A label such as O1 counts that element's sites, in the structure's order.", "Without a U, r²SCAN can turn an insulating oxide or halide with moments into a metal.", "r²SCAN can give a metal moments that are too large, or that the real one lacks, and can choose the wrong order."], "caution": "Some of these results are doubtful; see the notes after them.", "values": {"magnetic_order": "ferromagnetic", "kind_of_order_is_decided_in_this_method": false, "net_moment_μB_per_formula_unit": 1.0, "magnetisation_T": 0.065, "site_moments_μB": {"O1": 0.14, "O2": 0.08}, "spin_polarisation_at_fermi_level_percent": -100, "whole_band_gap_of_the_insulating_spin_eV": 7.05, "list_of_orders": [{"order": "parallel spins", "energy_meV_per_magnetic_atom": 0}, {"order": "no moments", "energy_meV_per_magnetic_atom": 9.5}]}, "structure": {"cell": {"a": 5.094, "c": 7.929}, "sites": [["Rb", "1a", 0, 0, 0], ["Mg", "1b", 0, 0, 0.5], ["S", "2d", "1/3", "2/3", 0.2863], ["O", "2d", "1/3", "2/3", 0.1006], ["O", "6g", 0.1078, 0.3618, 0.3458]], "relaxed_in": "r²SCAN", "starting_structure": "a calculated one from the Alexandria database"}, "ground_state": {"method": "r²SCAN", "program": "dft", "energy_above_hull_meV_per_atom": 71}, "notes_on_the_results": {"notes": ["By their coarse meshes of k-points, the list's energies can be several meV off.", "The polarisation is averaged over about 0.1 eV, and is negative since it favours the minority spin.", "The magnetic order is undecided, since a rougher run with opposed spins, which are slight within the atomic spheres, ended near or below parallel spins and wasn't followed up. The values are for the lowest of the other states.", "No state is clearly lower than this one, of those found from seven collinear starts. The list's distances and energies, per O, are from rougher runs with fewer k-points, on the structure relaxed from parallel spins. With the two compared states relaxed and with the full k-points, the best other state lies 9.3 meV per O higher. One rougher run, whose opposed spins are slight within the atomic spheres, ended 1.5 meV per O above parallel spins, and isn't counted among the other states. So parallel spins may lead by less or not at all.", "The ground state's Fermi level lies about 0.2 eV below a gap of about 6.6 eV, with 1 hole between them for every 12 atoms. It is a half-metal, with its gap in the majority spin."]}}